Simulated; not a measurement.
{"formula": "BaPd2F6", "space_group": "I4/mmm", "property": "band gap", "method": {"name": "HSE06, without phonons or spin–orbit coupling", "program": "dft", "known_error": "In our one test on a magnet of a 4d or 5d metal HSE06's gap was about 2 eV wider than the measured one, and in 44 magnetic insulators of 3d metals it missed by 0.7 eV on average."}, "notes": ["Whether the gap is direct is judged in the zone of the magnetic cell, which is twice as large as the crystal's primitive cell and folds its bands.", "Excitations within a partly filled d shell can absorb light far below this gap.", "The remaining notes are on the crystal's structure and ground state.", "r²SCAN can choose the wrong magnetic order, or give one to a crystal that really has none."], "values": {"band_gap_eV": 2.61, "gap_type": "direct", "least_direct_gap_eV": 2.61}, "structure": {"cell": {"a": 4.531, "c": 13.973}, "sites": [["Ba", "2a", 0, 0, 0], ["Pd", "4d", 0, 0.5, 0.25], ["F", "4e", 0, 0, 0.2457], ["F", "8g", 0, 0.5, 0.1035]], "relaxed_in": "r²SCAN", "starting_structure": "a calculated one from the Alexandria database"}, "ground_state": {"method": "r²SCAN", "program": "dft", "energy_above_hull_meV_per_atom": 72, "band_gap_eV": 0.77, "magnetic_order": "antiferromagnetic"}, "run_times": {"this_property": ["HSE06 single point with band energies (18 atoms, 36 k-points, bands at 7 k-points, spin-polarised): 36 s on 16 vCPUs (AMD EPYC)."]}}